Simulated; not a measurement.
{"formula": "CuZnGe2O6", "space_group": "C2/c", "property": "magnetic ground state among collinear orders", "method": {"name": "r²SCAN+U (U = 3 eV on Cu)", "program": "dft", "known_error": "It can choose the wrong order, or give one to a crystal that really has none, and on three antiferromagnets of divalent Cu in our tests, r²SCAN with a U made the strongest coupling 1.3 to 1.9 times the measured one. Its competing phases and elements may have used any of our builds. Put on one zero, their energies agreed within 0.13 meV per atom in nine of ten, but about one magnetic run in fifty ended in another state."}, "notes": ["The moments are spins alone, and a site's is that within a sphere whose radius is about 0.4 of its atom's shortest bond.", "A label such as O1 counts that element's sites, in the structure's order.", "In our tests on ten oxides and oxychlorides of divalent Cu, the gap in r²SCAN with a U missed measured ones by 0.4 eV on average, and was from 1.0 too narrow to 0.4 too wide."], "caution": "Some of these results are doubtful; see the notes after them.", "structure": {"cell": {"a": 9.838, "b": 9.288, "c": 5.144, "beta": 105.68}, "sites": [["Cu", "4e", 0, 0.0953, 0.25], ["Zn", "4e", 0, 0.7395, 0.25], ["Ge", "8f", 0.2009, 0.408, 0.2847], ["O", "8f", 0.1135, 0.0922, 0.6214], ["O", "8f", 0.1192, 0.2585, 0.1156], ["O", "8f", 0.1438, 0.4362, 0.5809]], "relaxed_in": "r²SCAN+U (U = 3 eV on Cu)", "starting_structure": "a calculated one from the Alexandria database"}, "values": {"magnetic_order": "antiferromagnetic", "kind_of_order_is_decided_in_this_method": true, "net_moment_μB_per_formula_unit": 0.0, "site_moments_μB": {"Cu": [0.75, -0.75], "O1": [0.03, -0.03]}, "list_of_orders": [{"order": "spins opposed in none of the Cu–Cu pairs at 3.12 Å, all at 5.68 Å and all at 6.77 Å", "energy_meV_per_magnetic_atom": -1.7}, {"order": "spins opposed in half of the Cu–Cu pairs at 3.12 Å, all at 5.68 Å and 1/3 at 6.77 Å", "energy_meV_per_magnetic_atom": -1.5}, {"order": "the ground state's order (spins opposed in all of the Cu–Cu pairs at 3.12 Å, all at 5.68 Å and 1/3 at 6.77 Å)", "energy_meV_per_magnetic_atom": -1.5}, {"order": "spins opposed in none of the Cu–Cu pairs at 3.12 Å, half at 5.68 Å and half at 6.77 Å", "energy_meV_per_magnetic_atom": -0.9}, {"order": "parallel spins", "energy_meV_per_magnetic_atom": 0}]}, "ground_state": {"method": "r²SCAN+U", "program": "dft", "energy_above_hull_meV_per_atom": 47}, "notes_on_the_results": {"notes": ["By their coarse meshes of k-points, the list's energies can be several meV off.", "Spins are opposed in all of the Cu–Cu pairs at 3.12 Å. The spins form alternating (001) layers, 2.5 Å apart.", "This is the lowest state found from 16 collinear starts. The list's distances and energies, per Cu, are from rougher runs with fewer k-points, on the structure relaxed from parallel spins. With the full k-points, and relaxed only where that promised a gain, this state lies 1.4 meV per Cu below parallel spins. Relaxing this order promised next to no gain, so its structure is the one to which the parallel start relaxed. The order that is lowest in the list has no final run to set against this one, so the pattern of the opposed spins is in doubt. The list leaves out further states, from −0.6 up.", "The electrons with a U may settle in several states, and this is the lowest that a search found in this cell."]}}